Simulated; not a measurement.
{"formula": "Tl4Ta2S11", "space_group": "P-1", "property": "the band gap as a Kohn–Sham gap plus an explicit derivative discontinuity", "method": {"name": "the GLLB-SC potential, starting from the crystal as relaxed in r²SCAN+rVV10", "program": "GPAW 26.7.0", "run_in": "GLLB-SC", "in_general": "Kuisma and colleagues' potential (2010) models exact exchange, and jumps when an electron is added. It runs self-consistently on the ground state's structure, in any antiferromagnetic order, without spin–orbit coupling. Against measured gaps (Tran and Blaha's list, 2017), at measured cells, ours err by 0.35 eV without bias for 29 common s–p semiconductors. They average 0.8 eV too high for 19 wide-gap insulators, and 0.9 too low for four copper(I) compounds. GPAW gives the levels and the discontinuity, and our own scripts find the band edges. Any check in JDFTx uses pseudopotentials from an atomic solver of our own, since it can't read GPAW's files."}, "structure": {"cell": {"a": 7.716, "b": 8.872, "c": 13.251, "alpha": 73.02, "beta": 88.76, "gamma": 85.9}, "sites": [["Tl", "2i", 0.0035, 0.278, 0.3834], ["Tl", "2i", 0.2494, 0.5902, 0.9169], ["Tl", "2i", 0.2819, 0.0278, 0.9316], ["Tl", "2i", 0.4347, 0.2391, 0.522], ["Ta", "2i", 0.1644, 0.8887, 0.3105], ["Ta", "2i", 0.3824, 0.631, 0.198], ["S", "2i", 0.0295, 0.3208, 0.616], ["S", "2i", 0.0966, 0.9337, 0.7484], ["S", "2i", 0.1028, 0.5589, 0.1532], ["S", "2i", 0.1081, 0.8003, 0.1318], ["S", "2i", 0.1322, 0.1381, 0.1693], ["S", "2i", 0.2296, 0.9593, 0.4571], ["S", "2i", 0.2307, 0.5989, 0.3903], ["S", "2i", 0.3826, 0.5156, 0.685], ["S", "2i", 0.4583, 0.3467, 0.257], ["S", "2i", 0.4666, 0.8675, 0.2465], ["S", "2i", 0.4813, 0.2994, 0.9636]], "relaxed_in": "r²SCAN+rVV10", "starting_structure": "a measured one from the Crystallography Open Database"}, "values": {"band_gap_in_GLLB-SC_in_eV": 2.35, "excess_of_the_least_direct_gap_over_the_band_gap_in_GLLB-SC_in_eV": 0.06}, "notes_on_the_results": {"notes": ["Band gap in GLLB-SC, by GPAW, on the structure that r²SCAN+rVV10 gave: 2.35 eV, indirect, from Γ to a point near k = (−0.21, 0.45, 0.5). The least direct gap is 2.41 eV, at a point near k = (0.13, −0.16, 0.03). Here k is in the reciprocal axes of the conventional cell.", "The Kohn–Sham levels lie 1.70 eV apart, and the derivative discontinuity raises the empty ones by 0.65 eV.", "Band gap in r²SCAN+rVV10 itself, by our DFT code in the ground state: 1.59 eV, indirect, from a point near k = (−0.16, 0.21, 0.04) to the zone-boundary point k = (0, 0, 0.5)."]}, "run_times": {"this_calculation": ["GPAW, GLLB-SC ground state and band-edge search (34 atoms, 18 k-points): 96 min on 16 vCPUs (Intel Xeon)."]}}